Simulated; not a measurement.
{"guest": "Cl", "face": "CsCl-type RuSi(110)", "about": "Cl on the face and between the atoms under it. That bears on whether it gathers at the face of a growing film of RuSi, or is buried in it. The face was cut from the crystal with a = 2.93 Å, with Ru and Si outermost.", "coverage": "1 Cl atom in the cell, or 1.4 on each nm²", "method": "Plane-wave PAW DFT in VASP 6.6.1, with its usual datasets at 450 eV. rev-vdW-DF2 made the structures, from the proposals of the learned potential PET-MAD. RPBE, BEEF-vdW and r²SCAN+rVV10 are single points on those, with all lengths scaled to each one's own lattice. The face is an ideal one, in a small cell with no other defect, and energies are electronic unless they say otherwise. The slab is Ru36Si36, 10.4 Å thick with its lowest 24 atoms held, in a cell of 0.73 nm² by 23.9 Å. Its k-mesh is 3×3 for structures and 4×4 shifted for energies, which are extrapolated from a Gaussian smearing of 0.2 eV, and have a dipole correction. The slab's runs have no spin, and each state was tested for a magnet from one start in rev-vdW-DF2. Against rev-vdW-DF2's, lengths are +0.6% in RPBE, +0.3% in BEEF-vdW, -0.6% in r²SCAN+rVV10. A depth is measured from the surface that a ball of radius 4 Å traces as it rolls over the film's nuclei. An atom is on the face where that is negative, shallow down to 2.15 Å, and deep from there to 4.3 Å.", "search": "PET-MAD relaxed 114 starts of the atom, on the face and under it, and found 6 minima that leave the other atoms on their sites. DFT relaxed the lowest few of each zone, and also started in up to three shallow holes where PET-MAD has no minimum. A zone's state is the lowest that ended there. Any structure in which whole planes of the film had slid was set aside, even if lower, since these values are for the unfaulted film. PET-MAD then tried 96 bands between near minima, and 48 pushes of the atom. A top is the highest saddle that DFT converged on the lowest route that was found between two states, and was followed down on both sides. A route may begin at any site on the face whose depth is less than −0.8 Å, since moves along the face are taken to be easier. A lower state or route may exist, and a hop this near the face needn't have the bulk's barrier. Last, as a test, each buried state with a film atom over 0.6 Å off its clean site was shaken at random, by about 0.08 Å an atom, and relaxed again. One such shake can miss an unstable state.", "known_errors": ["Our check against measurements, mostly quoted ones, had only lone atoms in pure metals, with no halogen and only two on a lattice site. It added the interstitials' zero-point energies. For the deepest H's energy against the enthalpy of solution in the bulk, in 14 cases (H), rev-vdW-DF2 was off by a mean 0.11 eV (24% of their mean size), and by 21% in the changes between them, which met our mark. The first figure is 42% in RPBE, 52% in BEEF-vdW and 23% in r²SCAN+rVV10. For the face's state against the deepest, beside the enthalpy of segregation, in 15 cases (C, S, Si and H), rev-vdW-DF2 was off by a mean 0.29 eV (23% of their mean size), and by 56% in the changes between them, which missed our mark. The first figure is 25% in RPBE, 25% in BEEF-vdW and 30% in r²SCAN+rVV10. Those on a lattice site were off by 0.70 eV (50%) and 0.75 eV (79%), against measurements that we had marked beforehand as weak.", "For the barriers against measured ones, most of which are of diffusion in the bulk and were set beside the inner hop's, in 15 cases (C, H, N and O), rev-vdW-DF2 was off by a mean 0.24 eV (18% of their mean size), and by 34% in the changes between them, which missed our mark. The first figure is 17% in RPBE, 19% in BEEF-vdW and 19% in r²SCAN+rVV10.", "In random samples, the differences between a case's states and tops moved by a mean 0.01 eV (1% of their mean size) and at most 0.10 eV, in 174 cases, with two more k-points each way in rev-vdW-DF2. Lone atoms' formation energies then moved by a mean 0.01 eV (1% of their mean size) and at most 0.14 eV, in 171 cases. The Bader charges' grid wasn't tested.", "Our DFT code, a second code with its own datasets, differed on the energies between states and tops by a mean 0.02 eV (1% of their mean size) and at most 0.14 eV, in 122 cases, and in r²SCAN+rVV10 by a mean 0.02 eV (1% of their mean size) and at most 0.15 eV, in 122 cases. It didn't repeat the formation energies.", "On lattice sites, a larger slab moved those differences in rev-vdW-DF2 by a mean 0.11 eV (13% of their mean size) and at most 0.53 eV, in 18 cases, and the formation energies by a mean 0.09 eV (5% of their mean size) and at most 0.59 eV, in 20 cases.", "Between the atoms, a larger slab moved those differences in rev-vdW-DF2 by a mean 0.08 eV (4% of their mean size) and at most 0.37 eV, in 9 cases, and the formation energies by a mean 0.05 eV (4% of their mean size) and at most 0.20 eV, in 9 cases.", "With three times the starts, on the same potential, 1 of 119 states and 1 of 15 tops were new or over 0.05 eV lower."], "states": {"on the face": {"formation_energy_eV": {"from": "HCl less ½ H2, in the gas", "rev-vdW-DF2": -0.75, "RPBE": -0.29, "BEEF-vdW": -0.59, "r²SCAN+rVV10": -0.71, "range": "0.46 eV, 79% of their mean size", "signs": "agree"}, "in_rev-vdW-DF2": {"depth_Å": -2.41, "height_over_the_clean_face's_outermost_atoms_Å": 2.04, "nearest_neighbours_Å": {"Ru": [2.58, 2.58], "Si": [2.99, 3.05]}, "bader_charge_e": -0.48, "largest_move_of_a_film_atom_Å": 0.11, "strain_energy_of_the_film_without_its_guests_on_the_structures_mesh_eV": 0.17, "wavenumbers_cm-1": "60 67 219", "it_and_its_neighbours_Å": "Cl 0.00 0.00 2.04; Ru 0.50 -1.31 -0.12; Ru -0.43 1.35 -0.12; Si -1.99 -0.70 -0.08; Si 2.06 0.74 -0.08"}}, "shallow": "No minimum was found that leaves the other atoms on their sites. DFT's starts there ended 3 on the face and 1 with one of the film's atoms moved by over 1.5 Å.", "deep": {"formation_energy_eV": {"from": "HCl less ½ H2, in the gas", "rev-vdW-DF2": 7.94, "RPBE": 8.58, "BEEF-vdW": 8.43, "r²SCAN+rVV10": 8.89, "range": "0.95 eV, 11% of their mean size", "signs": "agree"}, "energy_over_that_on_the_face_eV": {"rev-vdW-DF2": 8.68, "RPBE": 8.87, "BEEF-vdW": 9.02, "r²SCAN+rVV10": 9.6, "range": "0.92 eV, 10% of their mean size", "signs": "agree"}, "in_rev-vdW-DF2": {"depth_Å": 2.64, "height_over_the_clean_face's_outermost_atoms_Å": -2.64, "nearest_neighbours_Å": {"Ru": [2.13, 2.16], "Si": [2.15, 2.15]}, "bader_charge_e": -0.98, "largest_move_of_a_film_atom_Å": 0.8, "strain_energy_of_the_film_without_its_guests_on_the_structures_mesh_eV": 4.57, "wavenumbers_cm-1": "303 342 479", "it_and_its_neighbours_Å": "Cl 0.00 0.00 -2.64; Ru 0.85 0.32 -4.57; Si 1.33 -1.32 -1.60; Si 0.08 1.94 -1.72; Ru -1.80 -0.58 -1.62"}}}, "doubts": ["Some of these results are doubtful; see the notes after them."], "notes_on_the_results": {"doubts": ["The deep state isn't the lowest that was found. A structure with one of the film's atoms moved by over 1.5 Å lies 1.68 eV lower, in rev-vdW-DF2 on the structures' mesh, and such structures weren't sought for themselves.", "The top before the deep state has a whole plane of the film shifted sideways by 0.3 Å, so its energy may depend on the slab's size."]}, "run_times": ["rev-vdW-DF2 single points on a crystal at several volumes in VASP (2 atoms): 370 s on 16 vCPUs (AMD EPYC).", "RPBE single points on a crystal at several volumes in VASP (2 atoms): 31 s on 16 vCPUs (AMD EPYC).", "BEEF-vdW single points on a crystal at several volumes in VASP (2 atoms): 431 s on 16 vCPUs (AMD EPYC).", "r²SCAN+rVV10 single points on a crystal at several volumes in VASP (2 atoms): 89 s on 16 vCPUs (AMD EPYC).", "a search with the learned potential PET-MAD, 5 runs (72 to 73 atoms): 28 to 5,931 s each on 16 vCPUs (AMD EPYC).", "rev-vdW-DF2 relaxation of a slab in VASP, with the learned potential PET-MAD choosing the steps, 21 runs (72 to 73 atoms): 742 to 7,090 s each on 16 vCPUs (AMD EPYC, Intel Xeon).", "rev-vdW-DF2 single point on a slab in VASP, with Bader's charges by critic2, 5 runs (72 to 73 atoms): 657 to 1,063 s each on 16 vCPUs (AMD EPYC, Intel Xeon).", "RPBE, BEEF-vdW and r²SCAN+rVV10 single points on a slab in VASP, 4 runs (72 to 73 atoms): 2,651 to 3,277 s each on 16 vCPUs (AMD EPYC, Intel Xeon).", "rev-vdW-DF2 test for spin in VASP (72 atoms): 4,299 s on 16 vCPUs (AMD EPYC).", "rev-vdW-DF2 test for spin, force constants of a guest, and single point without it in VASP, 3 runs (73 atoms): 2,688 to 7,118 s each on 16 vCPUs (AMD EPYC, Intel Xeon).", "rev-vdW-DF2 search for a saddle in VASP, with the learned potential PET-MAD choosing the steps, 7 runs (73 atoms): 1,695 to 6,142 s each on 16 vCPUs (AMD EPYC, Intel Xeon).", "rev-vdW-DF2 relaxations from a saddle's two sides in VASP, with the learned potential PET-MAD choosing the steps, 5 runs (73 atoms): 3,090 to 10,653 s each on 16 vCPUs (AMD EPYC, Intel Xeon).", "rev-vdW-DF2 band between two minima in VASP, with the learned potential PET-MAD choosing the steps, 5 runs (73 atoms): 2,515 to 21,833 s each on 32 vCPUs (AMD EPYC, Intel Xeon).", "rev-vdW-DF2 relaxation of a molecule, and its single points in four functionals, in VASP, 2 runs (2 atoms): 132 to 182 s each on 16 vCPUs (AMD EPYC)."]}